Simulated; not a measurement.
{"formula": "BaWO4", "space_group": "I4_1/a", "property": "point defect", "of": {"defect": "O vacancy"}, "method": {"name": "r²SCAN supercell at one k-point, searched from several starting structures in PBEsol, corrected for its size, and set against HSE06's band edges", "program": "VASP 6.6.1, with our DFT code for the band edges and the permittivity, and pydefect 0.10.1 for the correction", "known_error": "Seven anion vacancies' levels were 0.6 eV from measured ones on average; formation energies were 0.5 eV off for Schottky and Frenkel pairs, nearly all in halides, and a like calculation of neutral oxygen vacancies was 0.8 eV off."}, "notes": ["Charges from +2 to −2 were calculated, in a supercell of 60 atoms whose images lie 10.9 Å apart. There, at one mean-value k-point, away from Γ, VASP relaxed eleven defect structures with PBEsol, and then, with r²SCAN, the best at each charge that the defect held. A relaxation stops, often at its first step in the second functional, once it is predicted to gain under 4 meV more in the first or 8 meV in the second, and that gain is counted. One that runs out of steps may have up to 50 meV left. The size correction (after Kumagai and Oba) uses a static permittivity of 7.6 to 9.2 by axis. Of two sites it is on the one that is lowest at a charge of +2, by 0.00 eV in PBEsol. Its other charges were started only there, and on another site its levels may differ.", "The remaining notes are on the crystal's structure and ground state.", "In a wide-gap oxide of Ti, V, Nb, Ta, Mo or W, the gap in r²SCAN is typically 0 to 15% below the measured edge of absorption, by our tests."], "structure": {"origin_choice": 2, "cell": {"a": 5.644, "c": 12.683}, "sites": [["Ba", "4a", 0, 0.25, 0.125], ["W", "4b", 0, 0.25, 0.625], ["O", "16f", 0.125, 0.0197, 0.7036]], "relaxed_in": "r²SCAN", "starting_structure": "a calculated one from the Materials Project"}, "values": {"host_band_gap_eV": 6.32, "stable_charges": [2, 0, -1], "further_charges_may_be_stable": true, "transition_levels": [{"charges": "+2/0", "above_valence_band_eV": 3.45, "below_conduction_band_eV": 2.87}, {"charges": "0/-1", "above_valence_band_eV": 5.79, "below_conduction_band_eV": 0.53}], "formation_energy_with_fermi_level_at_valence_band_top_eV": {"+2": -5.03, "+1": -1.53, "0": 1.88, "-1": 7.67, "-2": 14.96}, "formation_energy_with_fermi_level_in_mid_gap_eV": 1.29, "growth_for_these_energies": {"favours_the_defect": "most", "chemical_potentials_from_elements_at_0_K_eV": {"O": -3.63}, "in_equilibrium_with": ["elemental W", "solid Ba₃W₂O₉ from the Materials Project"]}, "opposite_growth": {"chemical_potentials_from_elements_at_0_K_eV": {"O": -1.1}, "in_equilibrium_with": ["O₂ gas at 1000 K and 1 bar"], "adds_to_formation_energy_eV": 2.53}, "unpaired_electrons": {"+2": 0, "0": 0, "-1": 1}, "capture_of_a_carrier": {"charge_before": 0, "captures": "hole", "zero_phonon_line_eV": 3.4, "relaxation_energy_eV": 1.02, "mean_phonon_energy_meV": 39, "huang_rhys_factor": null, "classical_barrier_to_nonradiative_capture_eV": 1.39, "emission_peak_if_radiative_eV": 2.38, "emission_width_at_300_K_eV": 0.59}}, "ground_state": {"method": "r²SCAN", "program": "our DFT code", "energy_above_hull_meV_per_atom": 0, "magnetic_order": "none"}, "notes_on_the_results": {"notes": ["Aligned by the mean electrostatic potential, HSE06's valence-band top lies 0.71 eV below r²SCAN's, and its conduction-band bottom 0.42 eV above r²SCAN's, whose gap is 5.19 eV with the supercell's settings. These values leave out spin–orbit coupling, which narrows the ground state's gap by 0.05 eV. Unless it is said below, a deep level stays put while those edges move, so its depth changes by that edge's shift.", "The level (+2/0) takes more than one electron at once, but there the charge +1 lies 0.05 eV higher, so near that a negative U isn't shown.", "At a charge of +2, one O atom nearby moves 2.6 Å, into the empty site (so that the vacancy is then on that atom's site), and then has 1 W at 1.75 Å. At a charge of 0, one O atom nearby moves 2.8 Å, into the empty site (so that the vacancy is then on that atom's site), and then has 1 W at 1.78 Å. At a charge of −1, with one unpaired electron and 76% of the atoms' spin on one W, one O atom nearby moves 2.9 Å, into the empty site (so that the vacancy is then on that atom's site), and then has 1 W at 1.83 Å and 2 Ba at 2.63 to 2.71 Å.", "At a charge of 0 the defect can capture a hole from the valence-band top, which frees 3.40 eV. The atoms then move, by 8.8 amu^½ Å in mass-weighted distance, and give 1.02 eV to phonons, so the emission peaks at 2.38 eV. Of that relaxation, 0.37 eV is the correction for the cell's size, mostly for the ions' polarisation beyond it. The motion and its forces are only those within the cell. By the forces that set off that motion, the phonons' mean energy is 39 meV, and so the Huang–Rhys factor is 26. That makes the band 0.47 eV wide at half its height in the cold, and 0.59 eV at 300 K. The two states' parabolas cross 1.4 eV up, which is the classical barrier to capture without light. Any error in HSE06's gap passes into these energies. This capture is at the level (+1/0), 3.40 eV above the valence-band top and 2.91 eV below the conduction-band bottom. That isn't among the levels above, since the state at a charge of +1 misses being stable by 0.05 eV where it comes nearest. In that state, with one unpaired electron and 79% of the atoms' spin on one W, one O atom nearby moves 2.9 Å, into the empty site (so that the vacancy is then on that atom's site), and then has 1 W at 1.77 Å. Stiff modes rule the phonons' mean energy, and far softer ones the atoms' motion, so that Huang–Rhys factor can't be trusted. The hole is taken from its band's edge, though by this method it first traps itself in this crystal, by 0.66 eV, which would lower the zero-phonon line by as much. In our tests in GaN, this method's emission peaks were 0.15 to 0.9 eV too low.", "O₂ is taken as no richer than at 1000 K and 1 bar, and all else is at 0 K. With the Fermi level less than 2.51 eV above the valence-band top its energy is below zero, so it would form until it had pushed the Fermi level back.", "At a charge of −2, where it isn't stable, the last carriers may be the band's own, which only so small a cell holds near the defect. By this method, the last electron at a charge of −1 is bound hardly more deeply, if at all, than one that traps itself in the perfect crystal, which gains 1.01 eV with its self-interaction avoided. So it may belong or pass to the host, and that charge may not be stable. Only the nearest neighbours are listed, so longer bonds may be left out. In such a compound of W, HSE06's gap may be too wide as well as too narrow, and the levels' depths err with it. The edges' error also passes into the formation energies of charged states, and of those with a shallow or localised carrier.", "The remaining notes are on the crystal's structure and ground state.", "The crystal's relaxation began in space group C2/c with 12 atoms in the primitive cell, and ended within 0.03 Å of the higher symmetry of space group I4_1/a."]}, "run_times": {"this_property": ["Our DFT code, r²SCAN single point, 2 runs (12 atoms): 8 s (45 k-points) and 17 s (180 k-points) on 4 vCPUs (AMD EPYC).", "Our DFT code, HSE06 single point with band energies (12 atoms, 32 k-points, bands at 6 k-points): 72 s on 16 vCPUs (AMD EPYC).", "Our DFT code, r²SCAN single point with band energies (12 atoms, 112 k-points, bands at 4 k-points): 10 s on 4 vCPUs (AMD EPYC).", "Our DFT code, r²SCAN DFPT Γ-point phonons, permittivity and Born charges with their ground state (12 atoms, 45 k-points, further k-points of its own for the field's response): 12 s on 16 vCPUs (AMD EPYC).", "pydefect, finite-size charge corrections, 15 runs: 2 to 3 s each on 4 vCPUs (AMD EPYC), summing to 31 s.", "Its runs, timed or not, include those on the perfect crystal, and any on an element, but not those behind its hull of competing phases."]}}